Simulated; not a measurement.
{"formula": "Li2PbO3", "space_group": "C2/c", "property": "orbital make-up of the electronic states", "method": {"name": "r²SCAN, with Löwdin's projections of the states", "program": "our DFT code", "known_error": "In our tests on 61 crystals, our DFT code and VASP agreed within 0.05 eV on a centre and 1 point on a share nine times in ten, but another choice of orbitals often changes a share by 10 to 60% of itself, and typically moves a centre by 0.1 eV, or by 0.3 for an early metal's d and 0.7 for a metal's p."}, "notes": ["Our DFT code projects the states on free atoms' orbitals, made orthogonal by Löwdin's method, and our own script averages over energy, so counts and shares are approximate.", "A shell's centre is the mean energy of the middle 80% of its filled states, over all its element's atoms, and its marks are the means around their 10% and 90% points. Its count includes its share of the bonds, so a formally empty shell has one too.", "What a shell has below the lowest energy that is counted, as in the 2s bands of N, O and F, is left out, so its count can be short.", "Energies are from the valence-band top, and states are counted down to −12 eV, or −17 for Pb 6s. A shell may have gaps between its marks, so its centre is a mean and needn't be a level. Weight in a distant band can pull a mark far out, and the centre too.", "The shares of the highest filled and the lowest empty state are means over any states that are degenerate with them. Those within 0.3 eV can differ, since a flatter band nearby can outweigh that state.", "The rest of the states lies in shells that aren't named, such as most elements' outer s, or in no orbital, as between the atoms. At the lowest empty state it is so large that the named shells are a poor description. Most metals' empty p shells aren't projected on, so their neighbours' counts and shares take in part of that weight.", "These states are calculated without spin–orbit coupling, which would split Pb 6p.", "The remaining notes are on the crystal's structure and ground state.", "The gap in r²SCAN is typically 20 to 30% too narrow, by our tests."], "structure": {"cell": {"a": 5.478, "b": 9.491, "c": 10.162, "beta": 100.23}, "sites": [["Li", "4c", 0.25, 0.25, 0], ["Li", "4e", 0, 0.5849, 0.25], ["Li", "8f", 0.2286, 0.4245, 0.4988], ["Pb", "4e", 0, 0.2488, 0.25], ["Pb", "4e", 0, 0.9162, 0.25], ["O", "8f", 0.121, 0.0819, 0.1287], ["O", "8f", 0.1292, 0.4109, 0.1249], ["O", "8f", 0.131, 0.2463, 0.6285]], "relaxed_in": "r²SCAN", "starting_structure": "a calculated one from the Open Quantum Materials Database"}, "values": {"filled_shells": {"Pb 6s": {"electrons_per_atom": 0.9, "centre_eV": -6.49, "lower_mark_eV": -6.9, "upper_mark_eV": -6.1}, "Pb 6p": {"electrons_per_atom": 0.9, "centre_eV": -2.97, "lower_mark_eV": -3.9, "upper_mark_eV": -1.6}, "O 2p": {"electrons_per_atom": 5.0, "centre_eV": -1.47, "lower_mark_eV": -4.1, "upper_mark_eV": -0.2}}, "shares_within_0.3_eV_of_the_valence_band_top_percent": {"O 2p": 97, "the rest": 3}, "shares_within_0.3_eV_of_the_conduction_band_bottom_percent": {"O 2p": 41, "Pb 6s": 20, "the rest": 38}, "shares_of_the_highest_filled_state_percent": {"O 2p": 97, "the rest": 3}, "shares_of_the_lowest_empty_state_percent": {"O 2p": 37, "Pb 6s": 19, "the rest": 43}}, "ground_state": {"method": "r²SCAN", "program": "our DFT code", "energy_above_hull_meV_per_atom": 9, "magnetic_order": "none"}, "notes_on_the_results": {"notes": ["The remaining notes are on the crystal's structure and ground state.", "The crystal lies 9 meV per atom above another structure of this formula, one from the Materials Project in space group C2/c too but with its atoms arranged differently."]}, "run_times": {"this_property": ["Our DFT code, r²SCAN single point with density of states (24 atoms, 108 k-points, 864-point k-mesh for the density of states): 40 s on 16 vCPUs (AMD EPYC)."]}}